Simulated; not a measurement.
{"formula": "In6WO12", "space_group": "R-3", "property": "spin–orbit splittings at the band edges", "method": {"name": "r²SCAN with spin–orbit coupling", "program": "dft", "known_error": "In our tests on 11 semiconductors with no atom heavier than tellurium, r²SCAN's split-off energies were typically 5% under the measured ones (in Carrier and Wei, arXiv:cond-mat/0403409), while its gaps are usually too narrow, and its spin splittings have had only one test against measurement (Sakano et al., arXiv:1205.3005)."}, "notes": ["The bands, and so the gap, were made self-consistent with spin–orbit coupling, with no atom moved.", "The crystal has an inversion, which with time reversal keeps every level twofold, so no band's spins are split.", "Coordinates of k are in the reciprocal axes of the conventional cell.", "The remaining notes are on the crystal's structure and ground state.", "The gap in r²SCAN is typically 20 to 30% too narrow, by our tests."], "values": {"r²SCAN_gap_without_the_coupling_eV": 2.71, "r²SCAN_gap_with_the_coupling_eV": 2.71, "valence_top_at": "near k = (0.94, −0.82, 0.32)", "conduction_bottom_at": "Γ", "valence_spin_splitting_meV": 0, "valence_spin_splitting_coefficient_α_eV_Å": 0, "conduction_spin_splitting_meV": 0, "conduction_spin_splitting_coefficient_α_eV_Å": 0}, "structure": {"cell": {"a": 9.518, "c": 8.95}, "sites": [["In", "18f", 0.0331, 0.2493, 0.6442], ["W", "3a", 0, 0, 0], ["O", "18f", 0.0167, 0.1766, 0.8813], ["O", "18f", 0.0193, 0.2186, 0.3945]], "relaxed_in": "r²SCAN", "starting_structure": "a measured one from the Crystallography Open Database"}, "ground_state": {"method": "r²SCAN", "program": "dft", "energy_above_hull_meV_per_atom": 7, "magnetic_order": "none"}, "notes_on_the_results": {"notes": ["Without the coupling, neither edge is a threefold level that lies clear of the other bands, so no split-off energy is given."]}, "run_times": {"this_property": ["r²SCAN+SOC single point with band energies (19 atoms, 54 k-points, with a search for the band edges): 5.9 min on 16 vCPUs (AMD EPYC)."]}}